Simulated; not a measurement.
{"formula": "Hf3Pd2N", "space_group": "Cmmm", "property": "plasma frequency and Fermi velocity", "method": {"name": "r²SCAN", "program": "The DFT code and BoltzTraP2 26.3.1", "known_error": "In our tests on 28 metals, its plasma frequencies missed the measured ones by 13% in the median and were mostly too high, most of all in the magnets Fe and FeSn, at 1.7 and 2.6 times the measured."}, "notes": ["BoltzTraP2 interpolated the bands from 880 irreducible k-points. The sums over the Fermi surface are at 300 K, without spin–orbit coupling. The plasma frequency is Drude's, unscreened. All electrons are taken to have one mean free path λ, which isn't calculated. Correlations that make electrons heavier are left out."], "structure": {"cell": {"a": 4.54, "b": 13.233, "c": 3.208}, "sites": [["Hf", "2a", 0, 0, 0], ["Hf", "4j", 0, 0.3781, 0.5], ["Pd", "4i", 0, 0.1962, 0], ["N", "2b", 0.5, 0, 0]], "relaxed_in": "r²SCAN", "starting_structure": "a calculated one from the Alexandria database"}, "values": {"plasma_frequency_eV": 3.74, "rms_fermi_velocity_1e5_m_per_s": 3.64, "resistivity_times_mean_free_path_1e-16_ohm_m2": 14.5, "lowest_plasma_frequency_eV": 3.39, "highest_plasma_frequency_eV": 4.27, "resistivity_times_mean_free_path_along_best_axis_1e-16_ohm_m2": 11.5, "resistivity_times_mean_free_path_along_worst_axis_1e-16_ohm_m2": 17.5}, "ground_state": {"method": "r²SCAN", "program": "dft", "energy_above_hull_meV_per_atom": 116, "magnetic_order": "none"}, "notes_on_the_results": {"notes": ["The plasma frequency is 4.27 eV along c, 3.50 along b and 3.39 along a, with a root mean square of 3.74. On their own k-mesh, these sums have 0.65 states per eV and atom at the Fermi level.", "The resistivity times λ is 11.5 × 10⁻¹⁶ Ω m² along c, 15.8 along a and 17.5 along b, with a harmonic mean of 14.5."]}, "run_times": {"this_property": ["r²SCAN single point with band energies, 3 runs (6 atoms, 432 k-points): from 27 s (bands at 140 k-points) to 38 s (bands at 320 k-points) on 4 vCPUs (Intel Xeon), summing to 1.7 min.", "r²SCAN single point with band energies, 2 runs (6 atoms, 432 k-points): 8 s (bands at 880 k-points) and 10 s (bands at 351 k-points) on 16 vCPUs.", "BoltzTraP2, band interpolation and Boltzmann transport, 3 runs (6 atoms, 5 bands): from 5 s (140 irreducible k-points) to 10 s (880 irreducible k-points) on 4 vCPUs (AMD EPYC), summing to 22 s.", "Together these used 13 vCPU-minutes."]}}